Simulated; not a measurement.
{"formula": "ScGaO3", "space_group": "C2/c", "property": "Seebeck coefficient against doping and temperature", "of": {"carriers": "electrons"}, "method": {"name": "Boltzmann equation at a constant relaxation time, on HSE06's bands with spin–orbit coupling, as our own script fitted them to its levels and r²SCAN's", "program": "The DFT code and BoltzTraP2 26.3.1"}, "notes": ["BoltzTraP2 interpolated the bands from 203 k-points that symmetry leaves distinct, and misses further points near the edges by about 1 meV.", "Each mass is that of one parabolic band with as many electrons and the same conductivity or Seebeck coefficient.", "The values without an axis are for grains of all orientations side by side. In so low a symmetry the axes are the conductivity's principal ones, which are found anew at each doping and temperature.", "While one sign of carrier conducts, the coefficient depends on how the relaxation time changes with energy, and not on its length. The second set of values has scattering in proportion to the density of states, which in doped crystals missed measurements by more, nearly always falling short, and sometimes had the wrong sign.", "The highest power factor is sought among the dopings of 10¹⁷ to 10²¹ per cm³ that give the coefficient the carriers' own sign, and leave the Fermi level within 0.5 eV of the gap.", "Doping only moves the Fermi level in the static crystal's bands, which is crude at 10²¹ per cm³. Phonon drag and polarons are left out, and whether the crystal can be so doped or so heated isn't calculated.", "The remaining notes are on the crystal's structure and ground state.", "The gap in r²SCAN is typically 20 to 30% too narrow, by our tests."], "caution": "Some of these results are doubtful; see the notes after them.", "values": {"net_doping_per_cm3": [1e+18, 1e+19, 1e+20, 1e+21], "seebeck_coefficient_microvolt_per_K": {"300 K": [-401, -211, -69, null], "600 K": [-493, -298, -126, -47], "900 K": [-551, -354, -172, -69]}, "seebeck_coefficient_with_scattering_by_density_of_states_microvolt_per_K": {"300 K": [-350, -165, -39, null], "600 K": [-439, -245, -79, 36], "900 K": [-490, -293, -112, 26]}, "seebeck_coefficient_by_axis_microvolt_per_K": {"best conducting": {"300 K": [-402, -212, -71, null], "600 K": [-496, -301, -130, -56], "900 K": [-557, -360, -180, -79]}, "second": {"300 K": [-402, -211, -69, null], "600 K": [-494, -299, -127, -47], "900 K": [-552, -356, -174, -69]}, "third": {"300 K": [-400, -209, -66, null], "600 K": [-488, -292, -117, -19], "900 K": [-539, -342, -156, -44]}}, "conductivity_over_relaxation_time_1e18_per_ohm_m_s": {"300 K": [0.056, 0.55, 5.1, null], "600 K": [0.052, 0.52, 4.8, 28], "900 K": [0.048, 0.48, 4.5, 27]}, "conductivity_over_relaxation_time_by_axis_1e18_per_ohm_m_s": {"best conducting": {"300 K": [0.065, 0.64, 6.0, null], "600 K": [0.061, 0.61, 5.8, 40], "900 K": [0.058, 0.57, 5.5, 38]}, "second": {"300 K": [0.058, 0.57, 5.2, null], "600 K": [0.054, 0.54, 5.0, 31], "900 K": [0.05, 0.5, 4.7, 29]}, "third": {"300 K": [0.046, 0.45, 4.0, null], "600 K": [0.042, 0.41, 3.7, 14], "900 K": [0.037, 0.36, 3.3, 14]}}, "fermi_level_above_the_conduction_band_bottom_eV": {"300 K": [-0.06, 0.01, 0.15, null], "600 K": [-0.17, -0.04, 0.13, 0.5], "900 K": [-0.3, -0.12, 0.1, 0.47]}, "conductivity_mass_in_electron_masses": {"300 K": [0.5, 0.51, 0.56, null], "600 K": [0.54, 0.54, 0.58, 0.99], "900 K": [0.58, 0.59, 0.63, 1.1]}, "seebeck_mass_in_electron_masses": {"300 K": [0.49, 0.49, 0.51, null], "600 K": [0.5, 0.5, 0.52, 0.78], "900 K": [0.52, 0.52, 0.54, 0.79]}, "highest_power_factor_over_relaxation_time_1e10_W_per_m_K2_s": {"300 K": 2.8, "600 K": 7.7, "900 K": 14}, "doping_at_that_power_factor_per_cm3": {"300 K": 3e+19, "600 K": 9e+19, "900 K": 2e+20}, "seebeck_coefficient_at_that_power_factor_microvolt_per_K": {"300 K": -136, "600 K": -135, "900 K": -137}, "gap_of_these_bands_eV": 5.3}, "structure": {"cell": {"a": 9.752, "b": 9.09, "c": 5.386, "beta": 100.1}, "sites": [["Sc", "4e", 0, 0.0962, 0.25], ["Sc", "4e", 0, 0.7188, 0.25], ["Ga", "8f", 0.1953, 0.4077, 0.3], ["O", "8f", 0.1113, 0.0919, 0.6245], ["O", "8f", 0.1133, 0.2547, 0.1121], ["O", "8f", 0.138, 0.4244, 0.6116]], "relaxed_in": "r²SCAN", "starting_structure": "a calculated one from the Alexandria database"}, "ground_state": {"method": "r²SCAN", "program": "dft", "energy_above_hull_meV_per_atom": 7, "magnetic_order": "none"}, "notes_on_the_results": {"notes": ["The bands are r²SCAN's, corrected by a fit to HSE06's own levels at 39 k-points. Near the edges the fit misses a point that is left out of it by about 2 meV, on average.", "The bands have a gap of 5.30 eV, against a gap of 4.19 eV in r²SCAN with spin–orbit coupling.", "Within 0.3 eV of their bottom, the conduction bands have minima at Γ (one valley).", "A null Seebeck coefficient at one doping is where the Fermi level would lie over 0.5 eV beyond the gap, which wasn't calculated.", "The remaining notes are on the crystal's structure and ground state.", "The crystal lies 7 meV per atom above another structure of this formula, one from the Materials Project in space group P6_3cm."], "on_the_method": {"known_error": "In our only tests with gaps over 1 eV in r²SCAN, on three oxides and TiCoSb, whose gaps reach 2.2 eV, it fell short of all 14 measured coefficients, typically by a third."}}, "run_times": {"this_property": ["r²SCAN+SOC single point with band energies, 6 runs (20 atoms, 48 k-points): from 14 s (bands at 9 k-points) to 35 s (bands at 73 k-points) on 16 vCPUs (AMD EPYC), summing to 2.5 min.", "Gaussian-process model of a hybrid's correction to the bands, 3 runs: 1 to 2 s each on 4 vCPUs (AMD EPYC), summing to 5 s.", "HSE06+SOC single point with band energies, 3 runs (20 atoms, 16 k-points, light settings): from 2.5 min to 4.5 min (both of those: bands at 9 k-points) on 16 vCPUs (AMD EPYC), summing to 9.9 min.", "BoltzTraP2, band interpolation and Boltzmann transport (20 atoms, 11 bands, 203 irreducible k-points): 5 s on 4 vCPUs (AMD EPYC).", "BoltzTraP2, band interpolation and search for valleys (20 atoms, 11 bands, 203 irreducible k-points): 3 s on 4 vCPUs (AMD EPYC).", "Together these used 3.3 vCPU-hours."]}}